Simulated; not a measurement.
{"formula": "Ni3InSnS2", "space_group": "R-3m", "property": "optical response and colour of a metal", "method": {"name": "r²SCAN", "program": "dft", "known_error": "In our tests on 21 metals, its reflectance near 633 nm missed the measured one by 4 percentage points in the median, but by 19 to 28 in copper, TiN and AuAl₂, and in an earlier test by 38 in VN."}, "notes": ["The spectrum is that of independent particles, without local fields or spin–orbit coupling. The free electrons' damping isn't calculated, but taken as 0.1 eV. The transitions between bands are smeared by 0.1 eV, and their lifetimes, which would smooth peaks and dips, are left out.", "A reflectance is a flat surface's at normal incidence, and the colour is that of its mirror reflection in daylight. They and ε are means over polarisations. The film is free-standing and has that mean ε, and the sunlight is AM1.5G. The sphere is far smaller than the wavelength, and a value for a range is a mean over photon energy. The dip is the lowest clear local minimum from 390 to 750 nm, and its place is only rough.", "These are the figures of the magnetic order that is given, and can change much with that order. The plasma energy and colour can be far off if the moments are false.", "The lowest plasmon is taken as the first energy at which ε₁ rises through zero with an ε₂ under 2, or under 5 if that zero is sharp. The strongest peak of energy loss can lie far higher. Over 8 eV ε₁ often grazes zero, so the plasmon can be many eV wide, and another zero could have counted. Its energy hasn't been tested against measurement."], "caution": "The crystal's structure or ground state is in some doubt; see the notes after the results.", "values": {"unscreened_plasma_energy_of_free_electrons_eV": 3.62, "least_unscreened_plasma_energy_over_polarisations_eV": 3.16, "polarisation_of_plasmon_and_onset": "across c", "lowest_plasmon_eV": 17.44, "interband_onset_eV": null, "reflectance_percent": {"450 nm": 37, "550 nm": 43, "633 nm": 46, "650 nm": 46}, "permittivity_at_633_nm": {"ε1": 0.93, "ε2": 14}, "dip_in_reflectance": {"wavelength_nm": 460, "reflectance_percent": 37}, "interband_ε2": {"0.5 eV": 72, "0.75 eV": 31, "1 eV": 20, "1.25 eV": 16, "1.5 eV": 15, "2 eV": 13, "3 eV": 13, "5 eV": 6.7}, "colour_CIELAB": {"L*": 72, "a*": 1, "b*": 6, "C*": 6}, "sunlight_absorbed_by_an_opaque_piece_percent": 49, "daylight_through_a_10_nm_film_percent": 37, "width_of_hyperbolic_range_eV": 0.0, "absorption_of_a_small_sphere_in_water_um2_per_um3": {"400 to 700 nm": 16, "700 to 1350 nm": 8.1}, "mean_interband_ε2_from_800_to_2500_nm": 26}, "structure": {"cell": {"a": 5.454, "c": 13.213}, "sites": [["Ni", "9d", 0.5, 0, 0.5], ["In", "3b", 0, 0, 0.5], ["Sn", "3a", 0, 0, 0], ["S", "6c", 0, 0, 0.278]], "relaxed_in": "r²SCAN", "starting_structure": "a calculated one from the Open Quantum Materials Database"}, "ground_state": {"method": "r²SCAN", "program": "dft", "energy_above_hull_meV_per_atom": 26, "magnetic_order": "ferromagnetic", "kind_of_order_is_decided_in_this_method": false}, "notes_on_the_results": {"notes": ["The free electrons' plasma energy is 3.62 eV (3.8 across c and 3.2 along c). The plasmon is given for light polarised across c, where the crystal conducts best. That polarisation's ε₁ first rises through zero at 2.47 eV, but with an ε₂ of 11 that is too damped to count as a plasmon. The lowest zero that is sharp, or has little loss, is the plasmon at 17.44 eV.", "Up to 8 eV, the mean ε₂ of the transitions between bands has local peaks of 15 at 3.2 eV and 9.3 at 6.0 eV. For light polarised across c, the ε₂ of the transitions between bands is already over 1 at 0.3 eV, the lowest energy that is looked at, so no onset is given. A clear window, in which it stays under 1 just above the plasmon, is looked for only where the plasmon lies under 5 eV.", "At 633 nm, by axis, ε is −0.99 + 16i across c and 4.8 + 9.8i along c. Depending on the polarisation, it reflects 51% across c and 36% along c, a contrast of 15 points.", "The absorption of a small sphere of it in water has no strong, clear peak between 0.5 and 5 eV, but rises to 56 μm² per μm³ by 5 eV. The sphere's plasmon needs ε₁ near −3.5 and a small ε₂.", "From 3.24 eV to 4.62 eV, ε₁ is negative for one polarisation and positive for another, and that is the widest of several such stretches. But to count as hyperbolic it has to be larger in size than ε₂ in both, and no such range is 0.05 eV wide. Within that stretch it comes nearest at 3.64 eV, where ε is −3.3 + 9.2i across c and 4.1 + 12i along c.", "The remaining notes are on the crystal's structure and ground state.", "The crystal lies 26 meV per atom above another structure of this formula, one from OQMD in space group R-3m too but with its atoms arranged differently.", "The magnetic order is undecided, since the lowest states are too close to rank with confidence. DFT often gives a metal weak moments that the real one lacks, so this one's may not be real."]}, "run_times": {"this_property": ["r²SCAN single point with independent-particle optics (7 atoms, 9×9×9 k-mesh, 99 bands, k·p interpolation between the k-points, spin-polarised): 5.4 min on 4 vCPUs (Intel Xeon)."]}}